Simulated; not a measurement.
{"formula": "Ra2ZrSe4", "space_group": "I4/mmm", "property": "refractive index and optical absorption", "method": {"name": "r²SCAN+rVV10 by independent particles, moved to HSE06's gap, without excitons, local fields, phonons or spin–orbit coupling", "program": "dft", "known_error": "In our tests on 54 crystals with direct gaps over 1.2 eV, it missed the refractive index measured below the gap by 3% on average, while Abbe numbers were about a quarter too high, and absorption near the edge was often only half the measured."}, "notes": ["The onsets share the error of HSE06's gap. In our tests on 150 semiconductors to which it gave 1 to 4 eV, HSE06 missed the measured gap by 0.3 eV on average, and was up to about 1 eV too narrow in ionic ones.", "The remaining notes are on the crystal's structure and ground state.", "Nearly all the compounds of Ra from which the hull is built are copies of like elements' compounds, so a missing competing phase is likelier than usual."], "caution": "Some of these results are doubtful; see the notes after them.", "structure": {"cell": {"a": 5.201, "c": 16.778}, "sites": [["Ra", "4e", 0, 0, 0.3582], ["Zr", "2a", 0, 0, 0], ["Se", "4c", 0, 0.5, 0], ["Se", "4e", 0, 0, 0.1622]], "relaxed_in": "r²SCAN+rVV10", "starting_structure": "a guess, made by putting other elements into another crystal's structure, with its cell estimated from like compounds, by learned potentials and a fit to DFT's volumes"}, "values": {"refractive_index_at_long_wavelengths": 2.72, "electronic_permittivity": 7.37, "refractive_index_at_589_nm": 3.32, "refractive_index_at_589_nm_by_polarisation": {"across c": 3.38, "along c": 3.23}, "birefringence_at_long_wavelengths": 0.119, "birefringence_at_589_nm": 0.149, "abbe_number": null, "onset_of_direct_absorption_at_1_per_μm_eV": 1.21, "onset_above_band_gap_eV": 0.16, "onset_of_direct_absorption_at_10_per_μm_eV": 2.26, "direct_absorption_at_589_nm_per_μm": 6.1, "efficiency_of_an_ideal_solar_cell_0.5_μm_thick_by_direct_absorption_percent": 24.6}, "ground_state": {"method": "r²SCAN+rVV10", "program": "dft", "energy_above_hull_meV_per_atom": 0, "magnetic_order": "none"}, "notes_on_the_results": {"notes": ["Every transition is moved up by 0.35 eV, which makes the least direct gap 1.12 eV, as in HSE06. The band gap in HSE06 is 1.05 eV, and without phonons nothing is absorbed between the two.", "The transition across r²SCAN+rVV10's least direct gap, at Γ, is forbidden or nearly so: its Kane energy 2|p|²/m is under 0.01 eV. The first transition at that point whose mean Kane energy is 1 eV or more lies 0.86 eV higher.", "Some polarisation reaches 1 per μm at 1.20 eV, and at 2.12 eV all of them do, a spread of 0.93 eV. By axis, it is first reached at 1.20 eV across c and 2.12 eV along c. In between, the strongest absorption falls back to 1.6 per μm, at 1.92 eV.", "Up to 8 eV, the mean ε₂, smoothed by 0.1 eV, has peaks of 0.85 at 1.4 eV, 10 at 3.0 eV and 7.9 at 6.3 eV.", "Light of 589 nm lies above the direct gap, so the index there is the real part of a complex one, which we haven't tested and which can change fast with the wavelength. The mean index rises by 0.3121 from 656 to 486 nm, for an Abbe number of 7.4, which doesn't count, since the crystal absorbs at or near those wavelengths.", "Sunlight (AM1.5G) offers 45.7 mA/cm² above the band gap of 1.05 eV, of which a film 500 nm thick on a mirror, with no reflection at its front, absorbs 35.5 by direct transitions. With only the radiative loss of a perfect absorber with that gap, a film's efficiency would be 24.6%.", "Spin–orbit coupling, which is left out, narrows the least direct gap by 0.18 eV, and may move the onsets by as much. The absorption at 589 nm could then be much stronger.", "The remaining notes are on the crystal's structure and ground state.", "At its size, the gap in r²SCAN+rVV10 is typically 20 to 40% too narrow, by our tests, and can be under half the real one."]}, "run_times": {"this_property": ["HSE06 single point with band energies (7 atoms, 75 k-points, bands at 7 k-points): 26 s on 32 vCPUs (Intel Xeon).", "r²SCAN+rVV10 single point with independent-particle optics, 2 runs (7 atoms, 147 k-points): 50 s (1 k-point for the optics, 27 empty bands) and 4.8 min (55 empty bands, k·p interpolation between the k-points) on 4 vCPUs (Intel Xeon).", "Together these used 36 vCPU-minutes."]}}